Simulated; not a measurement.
{"formula": "Ba5PdP", "space_group": "P2_1/m", "property": "magnetic moments under pressure", "method": {"name": "r²SCAN+rVV10, from cells of slightly less and more volume with the shape and atoms relaxed, at 0 K", "program": "dft", "known_error": "In our tests of r²SCAN on three strongly magnetic metals, the net moment's fall with pressure was within 12% of the measured one in two of them, but three times too small in YFe₂, and in 29 crystals whose d ln m/d ln V was 1 or more, another meta-GGA found no magnetic order in half, and typically differed by a factor of two in the rest."}, "notes": ["Its molecules, chains or layers are only weakly bound to one another, so the modulus, and any slope per GPa, is rough.", "The remaining notes are on the crystal's structure and ground state.", "r²SCAN+rVV10 can give a metal moments that are too large, or that the real one lacks, and can choose the wrong order."], "caution": "Some of these results are doubtful; see the notes after them.", "values": {"log_moment_slope_with_log_volume": 0.02, "hydrostatic_bulk_modulus_GPa": 12.2}, "structure": {"cell": {"a": 8.456, "b": 4.47, "c": 17.456, "beta": 89.61}, "sites": [["Ba", "2e", 0.0783, 0.25, 0.2112], ["Ba", "2e", 0.1223, 0.25, 0.5925], ["Ba", "2e", 0.391, 0.25, 0.7889], ["Ba", "2e", 0.6142, 0.25, 0.5857], ["Ba", "2e", 0.7794, 0.25, 0.0025], ["Pd", "2e", 0.6409, 0.25, 0.3684], ["P", "2e", 0.0826, 0.25, 0.888]], "relaxed_in": "r²SCAN+rVV10", "starting_structure": "a calculated one from the Alexandria database"}, "ground_state": {"method": "r²SCAN+rVV10", "program": "dft", "energy_above_hull_meV_per_atom": 52, "magnetic_order": "ferromagnetic", "kind_of_order_is_decided_in_this_method": false}, "notes_on_the_results": {"notes": ["With 2% less and more volume (steps of 0.02 in ln V), and the shape and atoms relaxed, in the same magnetic order, the pressure changes by +0.25 and −0.24 GPa, which is a bulk modulus of 12.2 GPa. Each 1% of volume changes a by 0.39%, b by 0.12% and c by 0.48%, and the angles too.", "The integral of the spin density's size, which is 0.29 μB per atom, changes by −0.12% when squeezed and by −0.02% when stretched, so d ln m/d ln V is 0.02. The net moment changes by −0.005 and −0.002 μB per formula unit.", "Its elastic constants didn't settle whether the structure is mechanically stable, and these results are for it with its symmetry kept.", "The remaining notes are on the crystal's structure and ground state.", "The magnetic order is undecided, since a rougher run with opposed spins, which are slight within the atomic spheres, ended near or below parallel spins and wasn't followed up."]}, "run_times": {"this_property": ["r²SCAN+rVV10 relaxation in a fixed cell, 9 runs (14 atoms, 128 k-points, spin-polarised): from 2.4 min to 6.8 min (both of those: 4 steps) on 16 vCPUs, summing to 43 min."]}}